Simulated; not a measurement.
{"formula": "Gd5Fe2B6", "space_group": "R-3m", "property": "magnetic moments under pressure", "method": {"name": "r²SCAN, from cells of slightly less and more volume with the shape and atoms relaxed, at 0 K", "program": "dft", "known_error": "In our tests of r²SCAN on three strongly magnetic metals, the net moment's fall with pressure was within 12% of the measured one in two of them, but three times too small in YFe₂, and in 29 crystals whose d ln m/d ln V was 1 or more, another meta-GGA found no magnetic order in half, and typically differed by a factor of two in the rest."}, "notes": ["The remaining notes are on the crystal's structure and ground state.", "r²SCAN can give a metal moments that are too large, or that the real one lacks, and can choose the wrong order."], "structure": {"cell": {"a": 5.421, "c": 23.984}, "sites": [["Gd", "3a", 0, 0, 0], ["Gd", "6c", 0, 0, 0.2501], ["Gd", "6c", 0, 0, 0.4165], ["Fe", "6c", 0, 0, 0.1196], ["B", "18g", 0.333, 0, 0.5]], "relaxed_in": "r²SCAN", "starting_structure": "a calculated one from the Open Quantum Materials Database"}, "values": {"log_moment_slope_with_log_volume": 0.11, "hydrostatic_bulk_modulus_GPa": 71.9}, "ground_state": {"method": "r²SCAN", "program": "dft", "energy_above_hull_meV_per_atom": 0, "magnetic_order": "ferrimagnetic"}, "notes_on_the_results": {"notes": ["With 2% less and more volume (steps of 0.02 in ln V), and the shape and atoms relaxed, in the same magnetic order, the pressure changes by +1.41 and −1.47 GPa, which is a bulk modulus of 71.9 GPa. Each 1% of volume changes a by 0.20% and c by 0.60%.", "The integral of the spin density's size, which is 3.30 μB per atom, changes by −0.01% when squeezed and by +0.45% when stretched, so d ln m/d ln V is 0.11. The net moment changes by +0.341 and −0.110 μB per formula unit."]}, "run_times": {"this_property": ["r²SCAN relaxation in a fixed cell, 7 runs (13 atoms, 500 k-points, spin-polarised): from 28 s (2 steps) to 75 s (4 steps) on 16 vCPUs (AMD EPYC), summing to 6.2 min."]}}